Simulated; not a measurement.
{"formula": "C14H10N4O3", "space_group": "P-1", "property": "orbital make-up of the electronic states", "method": {"name": "r²SCAN+rVV10, with Löwdin's projections of the states", "program": "our DFT code", "known_error": "In our tests on 61 crystals, our DFT code and VASP agreed within 0.05 eV on a centre and 1 point on a share nine times in ten, but another choice of orbitals often changes a share by 10 to 60% of itself, and typically moves a centre by 0.1 eV, or by 0.3 for an early metal's d and 0.7 for a metal's p."}, "notes": ["Our DFT code projects the states on free atoms' orbitals, made orthogonal by Löwdin's method, and our own script averages over energy, so counts and shares are approximate.", "A shell's centre is the mean energy of the middle 80% of its filled states, over all its element's atoms, and its marks are the means around their 10% and 90% points. Its count includes its share of the bonds, so a formally empty shell has one too.", "Energies are from the valence-band top, and states are counted down to −12 eV. A shell may have gaps between its marks, so its centre is a mean and needn't be a level. Weight in a distant band can pull a mark far out, and the centre too.", "The shares of the highest filled and the lowest empty state are means over any states that are degenerate with them. Those within 0.3 eV can differ, since a flatter band nearby can outweigh that state.", "The rest of the states lies in shells that aren't named, such as most elements' outer s, or in no orbital, as between the atoms."], "caution": "Some of these results are doubtful; see the notes after them.", "structure": {"cell": {"a": 5.696, "b": 9.453, "c": 12.039, "alpha": 111.35, "beta": 96.89, "gamma": 99.52}, "sites": [["C", "2i", 0.0385, 0.2196, 0.2158], ["C", "2i", 0.0819, 0.1908, 0.4238], ["C", "2i", 0.1318, 0.1738, 0.3053], ["C", "2i", 0.1425, 0.1854, 0.1127], ["C", "2i", 0.2419, 0.6508, 0.3447], ["C", "2i", 0.2419, 0.1104, 0.4719], ["C", "2i", 0.2464, 0.657, 0.2308], ["C", "2i", 0.3201, 0.0917, 0.2879], ["C", "2i", 0.3356, 0.1111, 0.0982], ["C", "2i", 0.3947, 0.5747, 0.3896], ["C", "2i", 0.4103, 0.5907, 0.1636], ["C", "2i", 0.4254, 0.061, 0.186], ["C", "2i", 0.433, 0.4831, 0.7916], ["C", "2i", 0.4434, 0.4916, 0.6791], ["H", "2i", 0.0275, 0.2212, 0.6258], ["H", "2i", 0.1077, 0.7197, 0.7759], ["H", "2i", 0.1241, 0.714, 0.1953], ["H", "2i", 0.3046, 0.5343, 0.8441], ["H", "2i", 0.3232, 0.5504, 0.6443], ["H", "2i", 0.3856, 0.5701, 0.4775], ["H", "2i", 0.4126, 0.0952, 0.0181], ["H", "2i", 0.4153, 0.5984, 0.0763], ["H", "2i", 0.4281, 1.0001, 0.8239], ["H", "2i", 0.5128, -0.0039, 0.3969], ["O", "2i", 0.1309, 0.7134, 0.975], ["O", "2i", 0.1451, 0.2021, 0.9264], ["O", "2i", 0.2544, 0.0946, 0.5703], ["N", "2i", 0.0471, 0.2281, 0.0155], ["N", "2i", 0.0718, 0.7334, 0.5213], ["N", "2i", 0.0845, 0.7269, 0.4119], ["N", "2i", 0.378, 0.0535, 0.3862]], "relaxed_in": "r²SCAN+rVV10", "starting_structure": "a measured one from the Crystallography Open Database"}, "values": {"filled_shells": {"C 2p": {"electrons_per_atom": 2.7, "centre_eV": -5.4, "lower_mark_eV": -9.9, "upper_mark_eV": -1.4}, "H 1s": {"electrons_per_atom": 0.6, "centre_eV": -6.64, "lower_mark_eV": -10.5, "upper_mark_eV": -3.7}, "O 2p": {"electrons_per_atom": 4.5, "centre_eV": -4.23, "lower_mark_eV": -8.7, "upper_mark_eV": -1.8}, "N 2p": {"electrons_per_atom": 3.0, "centre_eV": -6.62, "lower_mark_eV": -10.8, "upper_mark_eV": -1.7}}, "shares_within_0.3_eV_of_the_valence_band_top_percent": {"C 2p": 73, "N 2p": 20, "O 2p": 7, "the rest": 1}, "shares_within_0.3_eV_of_the_conduction_band_bottom_percent": {"C 2p": 37, "N 2p": 32, "O 2p": 29, "the rest": 3}, "shares_of_the_highest_filled_state_percent": {"C 2p": 73, "N 2p": 21, "O 2p": 5, "the rest": 1}, "shares_of_the_lowest_empty_state_percent": {"O 2p": 36, "C 2p": 35, "N 2p": 26, "the rest": 3}}, "ground_state": {"method": "r²SCAN+rVV10", "program": "our DFT code", "energy_above_hull_meV_per_atom": 334, "magnetic_order": "none"}, "notes_on_the_results": {"notes": ["What a shell has below the lowest energy that is counted, as in the 2s bands of N, O and F, is left out, so its count can be short. That limit may run through a band here, so the marks and centres of H 1s and N 2p may depend on it.", "The remaining notes are on the crystal's structure and ground state.", "Its volume ends 5% smaller than in the measured structure from which it began. The calculation leaves out thermal and zero-point expansion.", "In our tests on crystals of molecules, so narrow a gap in r²SCAN+rVV10 was typically 25 to 40% narrower than HSE06's, which may itself be too narrow."]}, "run_times": {"this_property": ["Our DFT code, r²SCAN+rVV10 single point with density of states (62 atoms, 45 k-points, 350-point k-mesh for the density of states): 2.5 min on 16 vCPUs (AMD EPYC)."]}}